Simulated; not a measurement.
{"subject": "a clean grain boundary", "material": "Cu (fcc)", "boundary": "Σ21 (541)[-111] symmetric tilt boundary", "method": "Plane-wave PAW DFT in our DFT code, at 0 K, without vibrations or spin–orbit coupling. The cell is a periodic bicrystal of 86 atoms, with two equivalent boundaries about 12 Å apart. r²SCAN relaxed its atoms (to 0.01 eV/Å, from a shaken start in place of the program's test for saddles) and its third vector, with the other two held at r²SCAN's bulk lattice. The boundary's energy is the bicrystal's excess over the perfect crystal, on the same k-points in the plane. The work of separation is the energy to part one boundary into two faces in the same repeat, so it has no plastic work and no larger reconstruction. The faces are as the cut leaves them, and may keep part of the boundary. r²SCAN relaxed the faces on a coarser mesh, and their energy is on the bicrystal's. The values in PBEsol and RPBE are single points on r²SCAN's structures, scaled evenly to each method's own bulk volume. The bicrystal's mesh has 96 k-points, a Gaussian smearing of 0.15 eV is extrapolated to none, and the smooth cutoff's middle is 450 eV in r²SCAN, 450 eV in PBEsol and 450 eV in RPBE. The search for lower electronic states was on for these energies.", "search": "Potentials only proposed the structures. 616 trials, many with annealing, varied the grains' slide and the boundary's number of atoms, in repeats of up to 2 coincidence cells. Most ran on the learned potential NEP89, and the learned potential PET-MAD ranked the best. The first two searches, which were independent, ended on the same energy. r²SCAN relaxed 5 candidates, and this is the lowest that ended soundly, or the simplest within 0.003 J/m² plus 0.7% of it. The cut is the weakest that the potential found among 95 flat and wavy ones.", "lab_check": "This sort missed its lab check, of clean boundaries in metals. The median of three of our higher-energy boundaries stood for a polycrystal. The energies were measured hot, and ours are at 0 K. Works of separation are unchecked.", "our_tests": "These are of samples from all our crystals. Of 62 boundaries searched again, about three times as long and from other seeds, 4 fell by 3 to 5% in energy and no other by over 1%. In 30, grains 1.7 times as thick changed the energy by 1.3% on average (at most 6.5%), and the excess volume by 0.03 Å (10% of its mean). Relaxing 13 again, with no symmetry and the program's own tolerances and test for saddles, left 12 within 0.5%, while one grain of the other transformed. On six, VASP's r²SCAN was within 3% of our DFT code's in the work of separation, and in the energy within 4%, or 0.003 J/m² for a twin of 0.02.", "geometry": {"relation": "The upper grain is the lower one turned by 180° about the boundary's normal.", "disorientation_deg": 21.8, "lower_grain's_directions": {"x": "[-111]", "y": "[1-23]"}, "r²SCAN_lattice_constants_A": [3.576, 3.576, 3.576], "in_series": ["symmetric tilt about [-111], at 21.8° (the tilt angle, which is 0° on (110))"]}, "boundary_energy_J_m2": {"r²SCAN": 0.861, "PBEsol": 0.896, "RPBE": 0.703}, "work_of_separation_J_m2": {"r²SCAN": 2.9, "PBEsol": 3.06, "RPBE": 2.03}, "agreement": "The methods agree on the sign of the boundary's energy, and span 22% of r²SCAN's value. The methods agree on the sign of the work of separation, and span 36% of r²SCAN's value.", "r²SCAN_form": {"about": "A bond joins atoms within 3.05 Å. An atom is disturbed if its nearest shells, of twelve or more atoms, lie, as a root mean square, over a tenth of the shortest bond from their places in either grain. A hole's radius is the distance from its middle to the nearest nucleus. Counts are for one boundary.", "excess_volume_A3_per_A2": 0.26, "repeat_in_coincidence_cells": 1, "repeat's_area_A2": 41.4, "the_boundary's_plane_is": "a mirror", "disturbed_atoms_per_nm2": 38.6, "net_bonds_missing_per_nm2": 9.7, "bonds_cut_in_separation_per_nm2": 57.9, "shortest_distances_A": {"bicrystal": {"Cu–Cu": 2.25}, "bulk": {"Cu–Cu": 2.53}}, "roomiest_hole's_radius_A": {"bicrystal": 1.99, "bulk": 1.79}}, "r²SCAN_sites": {"about": "The 12 most disturbed of the boundary's unlike sites, and then the bulk's.", "columns": ["element", "height_over_the_boundary_A", "in_each_repeat", "bonds", "shortest_bond_A", "mean_bond_A", "voronoi_volume_A3", "bader_charge_e"], "rows": [["Cu", 0.0, 1, 12, 2.36, 2.56, 11.5, -0.04], ["Cu", 1.13, 2, 10, 2.25, 2.47, 11.6, -0.05], ["Cu", 0.0, 1, 12, 2.41, 2.66, 13.0, 0.04], ["Cu", 0.0, 1, 12, 2.55, 2.59, 12.3, 0.0], ["Cu", 1.2, 2, 11, 2.41, 2.5, 11.5, -0.02], ["Cu", 1.64, 2, 12, 2.49, 2.65, 13.2, 0.05], ["Cu", 0.0, 1, 12, 2.51, 2.53, 11.5, 0.0], ["Cu", 1.48, 2, 12, 2.41, 2.59, 12.2, 0.01], ["Cu", 2.35, 2, 11, 2.36, 2.49, 11.3, -0.02], ["Cu", 1.3, 2, 12, 2.49, 2.55, 11.7, 0.0], ["Cu", 2.9, 2, 12, 2.46, 2.57, 12.0, 0.02], ["Cu", 3.4, 2, 12, 2.32, 2.54, 11.5, -0.01], ["Cu", "bulk", null, 12, 2.53, 2.53, 11.4, 0.0]]}, "r²SCAN_other_forms": [{"repeat_in_coincidence_cells": 2, "boundary_energy_J_m2": 0.896, "excess_volume_A3_per_A2": 0.27}, {"repeat_in_coincidence_cells": 2, "boundary_energy_J_m2": 0.909, "excess_volume_A3_per_A2": 0.27}], "r²SCAN_structure": {"about": "The relaxed bicrystal, in Cartesian Å. One boundary lies at z = 12.13, and the other at about 0.", "cell": [[6.193, 0.0, 0.0], [0.0, 6.689, 0.0], [0.0, 0.0, 24.251]], "atoms": ["Cu 4.27 0.24 0.00", "Cu 2.16 1.74 0.00", "Cu 0.04 3.22 0.00", "Cu 4.00 4.54 0.00", "Cu 2.14 6.14 1.13", "Cu 0.10 0.93 1.20", "Cu 4.21 2.39 1.30", "Cu 2.04 3.76 1.48", "Cu 6.08 5.18 1.64", "Cu 4.19 6.68 2.35", "Cu 2.14 1.47 2.52", "Cu 0.03 2.90 2.69", "Cu 4.08 4.29 2.90", "Cu 2.03 5.68 3.40", "Cu 0.05 0.47 3.61", "Cu 4.19 1.95 3.85", "Cu 2.07 3.34 4.12", "Cu 6.14 4.77 4.34", "Cu 4.12 6.20 4.72", "Cu 2.10 0.97 4.97", "Cu 0.04 2.40 5.24", "Cu 4.11 3.83 5.48", "Cu 2.02 5.23 5.81", "Cu 0.00 0.00 6.06", "Cu 4.17 1.46 6.32", "Cu 2.08 2.86 6.64", "Cu 6.16 4.29 6.89", "Cu 4.09 5.72 7.16", "Cu 2.07 0.49 7.41", "Cu 0.06 1.92 7.78", "Cu 4.13 3.35 8.01", "Cu 2.00 4.74 8.28", "Cu 6.14 6.22 8.52", "Cu 4.16 1.00 8.73", "Cu 2.12 2.40 9.23", "Cu 6.16 3.79 9.43", "Cu 4.05 5.22 9.61", "Cu 2.00 0.01 9.78", "Cu 0.12 1.51 10.49", "Cu 4.15 2.93 10.65", "Cu 1.98 4.30 10.82", "Cu 6.09 5.76 10.92", "Cu 4.05 0.55 11.00", "Cu 1.93 6.44 12.13", "Cu 4.03 4.95 12.13", "Cu 6.15 3.47 12.13", "Cu 2.20 2.15 12.13", "Cu 4.05 0.55 13.25", "Cu 6.09 5.76 13.33", "Cu 1.98 4.30 13.43", "Cu 4.15 2.93 13.60", "Cu 0.12 1.51 13.76", "Cu 2.00 0.01 14.47", "Cu 4.05 5.22 14.65", "Cu 6.16 3.79 14.82", "Cu 2.12 2.40 15.03", "Cu 4.16 1.00 15.53", "Cu 6.14 6.22 15.73", "Cu 2.00 4.74 15.98", "Cu 4.13 3.35 16.24", "Cu 0.06 1.92 16.47", "Cu 2.07 0.49 16.84", "Cu 4.09 5.72 17.09", "Cu 6.16 4.29 17.36", "Cu 2.08 2.86 17.61", "Cu 4.17 1.46 17.93", "Cu 0.00 0.00 18.19", "Cu 2.02 5.23 18.44", "Cu 4.11 3.83 18.77", "Cu 0.04 2.40 19.01", "Cu 2.10 0.97 19.28", "Cu 4.12 6.20 19.53", "Cu 6.14 4.77 19.91", "Cu 2.07 3.34 20.13", "Cu 4.19 1.95 20.40", "Cu 0.05 0.47 20.65", "Cu 2.03 5.68 20.85", "Cu 4.08 4.29 21.35", "Cu 0.03 2.90 21.56", "Cu 2.14 1.47 21.73", "Cu 4.19 6.68 21.91", "Cu 6.08 5.18 22.62", "Cu 2.04 3.76 22.77", "Cu 4.21 2.39 22.95", "Cu 0.10 0.93 23.05", "Cu 2.14 6.14 23.12"]}, "run_times": ["search for the boundary's low forms, on the learned potential NEP89 (in LAMMPS) and the learned potential PET-MAD, 2 runs: 419 to 488 s each on 16 vCPUs (AMD EPYC).", "r²SCAN relaxation of the bulk, in our DFT code (1 atoms): 13 s on 16 vCPUs (AMD EPYC).", "r²SCAN relaxation of one form of the boundary, with single points of it and of the perfect crystal, in our DFT code, 3 runs (86 atoms): 363 to 503 s each on 16 vCPUs (AMD EPYC).", "r²SCAN relaxation of one form of the boundary, with single points of it and of the perfect crystal, in our DFT code, 2 runs (172 atoms): 378 to 477 s each on 32 vCPUs (AMD EPYC).", "r²SCAN single points of the bicrystal and the perfect crystal, in our DFT code (86 atoms): 713 s on 16 vCPUs (AMD EPYC).", "search for the weakest cut, on the learned potential PET-MAD (86 atoms): 75 s on 16 vCPUs (Intel Xeon).", "r²SCAN relaxation and single point of the cleaved cell, in our DFT code (86 atoms): 1,243 s on 16 vCPUs (AMD EPYC).", "PBEsol relaxation of the bulk, in our DFT code (1 atoms): 12 s on 16 vCPUs (AMD EPYC).", "PBEsol single points of the bicrystal and the perfect crystal, in our DFT code (86 atoms): 558 s on 16 vCPUs (AMD EPYC).", "PBEsol single point of the cleaved cell, in our DFT code (86 atoms): 757 s on 16 vCPUs (AMD EPYC).", "RPBE relaxation of the bulk, in our DFT code (1 atoms): 13 s on 16 vCPUs (AMD EPYC).", "RPBE single points of the bicrystal and the perfect crystal, in our DFT code (86 atoms): 638 s on 16 vCPUs (AMD EPYC).", "RPBE single point of the cleaved cell, in our DFT code (86 atoms): 741 s on 16 vCPUs (AMD EPYC).", "r²SCAN single points of the bicrystal and the perfect crystal, in our DFT code, 2 runs (172 atoms): 1,024 to 1,205 s each on 32 vCPUs (AMD EPYC)."]}